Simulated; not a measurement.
{"formula": "Y2InSn", "space_group": "Amm2", "property": "Mössbauer parameters", "of": {"nucleus": "119Sn"}, "method": {"name": "r²SCAN", "program": "dft", "known_error": "In our tests its isomer shifts missed 27 measured ones by 0.12 mm/s on average, and its splittings were typically a quarter off, and too large for tin(II)."}, "notes": ["The parameters are for atoms at rest. Velocities are for the γ ray of 23.87 keV. The splitting has the sign of eQVzz, for the excited level's tabulated quadrupole moment Q of −132 mb (Stone, IAEA, INDC(NDS)-0833, 2021).", "The isomer shift is against CaSnO₃ or SnO₂, from the density at the nucleus by a straight line that is fitted to the measured shifts of 27 sites. How well it ranks similar crystals hasn't been tested.", "Spin–orbit coupling is left out, which can move the gradients at and beside In and Sn. In our tests it moved some heavy elements' by next to nothing, and Bi's in Bi₂Se₃ by over half."], "values": {"sites": {"Sn": {"isomer_shift_mm_per_s": 1.81, "quadrupole_splitting_mm_per_s": 0.76, "Vzz_1e21_V_per_m2": -9.19, "asymmetry": 0.02, "Vzz_axis": "along b"}}}, "structure": {"cell": {"a": 4.293, "b": 4.557, "c": 11.404}, "sites": [["Y", "2a", 0, 0, 0], ["Y", "2b", 0.5, 0, 0.2727], ["In", "2a", 0, 0, 0.7253], ["Sn", "2b", 0.5, 0, 0.5499]], "relaxed_in": "r²SCAN", "starting_structure": "a calculated one from the Open Quantum Materials Database"}, "ground_state": {"method": "r²SCAN", "program": "dft", "energy_above_hull_meV_per_atom": 18, "magnetic_order": "none"}, "notes_on_the_results": {"notes": ["By Löwdin's projections, Sn's valence shell holds 1.31 s and 3.13 p electrons, of which the p orbital along the axis of Vzz holds 1.15 electrons, and the two across it 0.99 each on average. These counts move charge from anions to cations, so they compare only between sites with like neighbours, and to about 0.03 electron. In our tests an imbalance of under 0.2 electron followed the gradient poorly. In a few test crystals an s electron was worth about +3.6 mm/s of shift, and a p electron −0.4."]}, "run_times": {"this_property": ["r²SCAN single point with electric field gradients, 2 runs (4 atoms): 13 s (3,600 k-points) and 42 s (9,600 k-points) on 16 vCPUs (AMD EPYC).", "r²SCAN single point (4 atoms, 1,944 k-points): 52 s on 4 vCPUs (AMD EPYC).", "Together these used 18 vCPU-minutes."]}}